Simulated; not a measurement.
{"formula": "InP", "space_group": "F-43m", "property": "a dopant's or impurity's charge states, levels and formation energy", "of": {"defect": "Sc on In's site"}, "series": ["Guests on In's site in InP (F-43m)", "Sc on In's site in different crystals"], "results": {"r²SCAN+rVV10": {"method": {"name": "r²SCAN+rVV10 supercell at one k-point, searched from several starting structures in PBEsol, corrected for its size, and set against HSE06's band edges, with the energies of the states that are stable or nearly so from a larger supercell of 128 atoms at four k-points", "program": "VASP 6.6.1 for the supercells and the alignment of the band edges, and our DFT code for the host's permittivities, gap in HSE06 and competing phases, with our own scripts for the search, the relaxations and the size correction", "known_error": "As it's run here, against 16 measured levels of s and p elements on a site (12 in Si or Ge), this method was 0.09 eV off on average, or 7% of the gap (34% at worst), where guessing mid-gap is 31% off. That passed our mark. It gave no value for 2 more. The tests of the method as it's run here weren't blind: the calculation, and our rules for which values count, were refined after results on those cases had been seen, though nothing was fitted to them. Formation energies were checked only for 8 interstitial 3d metals in Si, and were 0.43 eV (16%) from measured ones on average, and mostly too low.", "formation_energies": "They are VASP's, all lowered by 0.02 eV, which is our DFT code's difference from it on single points at a charge of 0, each with its own elements. That is because VASP's PAW files here are lighter."}, "values": {"host_band_gap_in_HSE06_eV": 1.42, "stable_charges": [0], "transition_levels": [], "formation_energy_with_fermi_level_at_valence_band_top_eV": {"0": 1.34, "-1": 3.64}, "formation_energy_with_fermi_level_in_mid_gap_eV": 1.34, "growth_for_these_energies": {"favours_the_defect": "most", "chemical_potentials_from_elements_at_0_K_eV": {"Sc": -3.43, "In": -0.71}, "in_equilibrium_with": ["solid ScP from the Materials Project"]}}, "bader_charges": {"method": "Bader's partition of r²SCAN+rVV10's density in our DFT code, on VASP's structures and spins, in units of e. They are usually much smaller than formal charges.", "by_the_cell's_charge": {"0": {"guest": 1.73, "atom_that_it_replaces": 0.97, "nearest_neighbours": [{"element": "P", "count": 4, "mean_charge": -1.17, "in_the_perfect_crystal": -0.97}]}}}, "second_code": {"method": "Our DFT code repeated the stable states in r²SCAN+rVV10 as single points on VASP's structures and spins, with its own PAW files and its own energies of the elements. It then searched each for a lower electronic state, with the spin free and the atoms held. The structures, the band edges, any change in a larger supercell and any hydrogen-like estimate are taken from the first calculation, so those aren't checked.", "formation_energy_from_the_elements_in_mid_gap": {"VASP_eV": -1.36, "dft_eV": -1.38, "difference_as_percent": -1.8}, "search_by_charge": {"0": "It found no state more than 0.05 eV lower."}}}, "HSE06": {"method": {"name": "HSE06 supercell at one k-point, with the atoms relaxed from where r²SCAN+rVV10 left them after a search in PBEsol, and corrected for its size, with r²SCAN+rVV10's changes of energy in a larger supercell of 128 atoms at four k-points", "program": "Our DFT code, after the semilocal runs in VASP 6.6.1, with our own scripts for the search, the relaxations and the size correction", "known_error": "As it's run here, against 18 measured levels of s and p elements on a site (13 in Si or Ge), this method was 0.08 eV off on average, or 9% of the gap (36% at worst), and mostly too high, where guessing mid-gap is 32% off. That passed our mark. The tests of the method as it's run here weren't blind: the calculation, and our rules for which values count, were refined after results on those cases had been seen, though nothing was fitted to them."}, "values": {"host_band_gap_eV": 1.42, "stable_charges": [0], "transition_levels": []}}, "DD-RSH-CAM": {"method": {"name": "DD-RSH-CAM supercell at one k-point, with the atoms relaxed from where r²SCAN+rVV10 left them after a search in PBEsol, and corrected for its size, with r²SCAN+rVV10's changes of energy in a larger supercell of 128 atoms at four k-points", "program": "Our DFT code, after the semilocal runs in VASP 6.6.1, with our own scripts for the search, the relaxations and the size correction", "known_error": "As it's run here, against 16 measured levels of s and p elements on a site (13 in Si or Ge), this method was 0.10 eV off on average, or 10% of the gap (42% at worst), and mostly too high, where guessing mid-gap is 31% off. That passed our mark. It gave no value for 2 more. The tests of the method as it's run here weren't blind: the calculation, and our rules for which values count, were refined after results on those cases had been seen, though nothing was fitted to them."}, "values": {"host_band_gap_eV": 1.45, "stable_charges": [0], "transition_levels": []}}}, "agreement": "The functionals r²SCAN+rVV10, HSE06 and DD-RSH-CAM agree that this defect stays neutral, with no donor or acceptor level. These results aren't independent: the hybrids start from r²SCAN+rVV10's structures and spins, or from each other's, and try no other charge, and r²SCAN+rVV10 takes HSE06's band edges.", "formation_energy_from_the_elements_in_mid_gap": {"about": "The guest comes from its element at 0 K, and any atom that it replaces returns to its own, so no compound limits their chemical potentials. The Fermi level is in the middle of HSE06's gap, and each method has its own lowest charge there. The elements have r²SCAN's structures and magnetic orders in each method, but for weak moments and moves worth under 0.05 eV, and any change that r²SCAN found in a larger supercell is added in each. Unless it's noted otherwise, the r²SCAN and rev-vdW-DF2 values are VASP's, shifted by our DFT code's difference from it on single points in r²SCAN. The HSE06 value comes from the same code and supercells as its levels, with no dispersion forces. The rev-vdW-DF2 value comes from single points in VASP on r²SCAN's structures and spins, at each charge within 0.5 eV of the lowest in r²SCAN. HSE06's and rev-vdW-DF2's formation energies haven't been checked against measurements. HSE06's value rests on elemental Sc, and a hybrid is poorly suited to a metal with partly filled d bands.", "r²SCAN+rVV10": {"program": "VASP, shifted towards our DFT code", "charge": 0, "energy_eV": -1.38}, "HSE06": {"program": "our DFT code", "charge": 0, "energy_eV": -1.46, "by_charge_with_fermi_level_at_valence_band_top_eV": {"0": -1.46}}, "rev-vdW-DF2": {"program": "VASP, shifted towards our DFT code", "charge": 0, "energy_eV": -1.37}, "agreement": {"on_the_sign": "they agree", "spread_eV": 0.09, "spread_as_percent_of_the_mean_size": 6}}, "explaining_quantities": {"about": "These are for the first supercell, and the charges that came out stable, except those whose energy is only an estimate. Each functional relaxes from the last one's structure, and stops once it's predicted to gain under 8 meV more (16 in r²SCAN, after its first step), so distances may be a few hundredths of an Å off its own minimum, or still the last one's. One k-point can split bonds that should be equal, by as much as 6% for a soft centre in a narrow gap, and so a splitting of that size doesn't show a real distortion. A guest's move off its site may be false too. Orbitals are Kohn–Sham ones at the supercell's one k-point, which misses the band edges, and count from that functional's own valence-band top with no correction for the cell's charge, so they aren't transition levels. The nearest atoms needn't all be bonded.", "host_band_edges_on_r²SCAN+rVV10's_structure_with_the_mean_potentials_aligned": {"r²SCAN+rVV10": {"valence_band_top_eV": 0.0, "conduction_band_bottom_eV": 1.06}, "HSE06": {"valence_band_top_eV": -0.24, "conduction_band_bottom_eV": 1.18}}, "host_static_permittivity_in_r²SCAN_principal_values": [12.5, 12.5, 12.5], "r²SCAN+rVV10": {"moments_and_shares": "within VASP's atomic spheres", "nearest_atoms_of_the_replaced_atom_Å": {"P": [2.54, 2.55, 2.55, 2.55]}, "by_charge": {"0": {"nearest_atoms_Å": {"P": [2.55, 2.55, 2.56, 2.56]}, "guest_off_its_site_Å": 0.09, "largest_move_of_a_host_atom_Å": 0.05, "the_cell's_moment_μB": 0, "highest_filled_orbital": {"eV": -0.15, "percent_on_the_guest": 3}, "lowest_empty_orbital": {"eV": 1.98, "percent_on_the_guest": 56}}}}, "HSE06": {"moments_and_shares": "Hirshfeld's and Voronoi's, in our DFT code", "nearest_atoms_of_the_replaced_atom_Å": {"P": [2.54, 2.55, 2.55, 2.55]}, "by_charge": {"0": {"no_atom_moved_in_this_functional": true, "nearest_atoms_Å": {"P": [2.55, 2.55, 2.56, 2.56]}, "guest_off_its_site_Å": 0.09, "largest_move_of_a_host_atom_Å": 0.05, "the_cell's_moment_μB": 0, "highest_filled_orbital": {"eV": -0.21, "percent_on_the_guest": 2}, "lowest_empty_orbital": {"eV": 2.5, "percent_on_the_guest": 21}}}}, "DD-RSH-CAM": {"moments_and_shares": "Hirshfeld's and Voronoi's, in our DFT code", "nearest_atoms_of_the_replaced_atom_Å": {"P": [2.54, 2.55, 2.55, 2.55]}, "by_charge": {"0": {"nearest_atoms_Å": {"P": [2.53, 2.53, 2.54, 2.55]}, "guest_off_its_site_Å": 0.08, "largest_move_of_a_host_atom_Å": 0.06, "the_cell's_moment_μB": 0, "highest_filled_orbital": {"eV": -0.2, "percent_on_the_guest": 2}, "lowest_empty_orbital": {"eV": 2.6, "percent_on_the_guest": 14}}}}}, "structure": {"host": {"relaxed_in": "r²SCAN+rVV10", "relaxed_by": "our DFT code", "cell": {"a": 5.886}, "sites": [["In", "4a", 0, 0, 0], ["P", "4c", 0.25, 0.25, 0.25]], "starting_structure": "a measured one from the Crystallography Open Database"}, "defect_in_r²SCAN+rVV10": {"supercell_vectors_Å": [[-8.829, 0.0, 8.829], [0.0, 8.829, 8.829], [-8.829, 8.829, 0.0]], "the_16_nearest_atoms_from_the_guest_by_charge_Å": {"0": [["P", 1.49, -1.41, -1.51], ["P", -1.51, -1.41, 1.49], ["P", 1.44, 1.55, 1.44], ["P", -1.45, 1.54, -1.45], ["In", -0.02, -2.87, 2.95], ["In", 2.95, -2.87, -0.01], ["In", -0.01, -2.87, -2.97], ["In", -2.97, -2.87, -0.01], ["In", 2.93, 0.11, 2.93], ["In", -2.95, 0.1, -2.95], ["In", -2.96, 0.1, 2.94], ["In", 2.94, 0.1, -2.96], ["In", -0.01, 3.03, 2.93], ["In", 2.92, 3.03, -0.02], ["In", -2.94, 3.02, 0.0], ["In", -0.01, 3.02, -2.94]]}}}, "notes": {"on all the methods": ["Charges from +2 to −2 were calculated, in a supercell of 54 atoms whose images lie 12.5 Å apart. There, at one mean-value k-point, away from Γ, VASP relaxed 21 defect structures with PBEsol, and then, with r²SCAN+rVV10, the best at each charge that the defect held. A relaxation stops, often at its first step in the second functional, once it is predicted to gain under 4 meV more in the first or 8 meV in the second (16 after its first step), and that gain is counted. One that runs out of steps may have up to 50 meV left. The size correction (after Kumagai and Oba) uses a static permittivity of 12.5. Of the structures in PBEsol, 4 began from random distortions, at a charge of 0. Where PBEsol left other forms near the best there, the lowest few were relaxed in r²SCAN+rVV10 too. That stage found no clearly lower state that is counted.", "An electron that might trap itself beside it wasn't sought.", "Only the nearest neighbours are listed, so longer bonds may be left out.", "Every value leaves out spin–orbit coupling, which in r²SCAN+rVV10 narrows the host's gap by 0.03 eV (3%).", "The host was relaxed with its symmetry kept. On a coarser k-mesh that both codes took, VASP's gap with the supercell's PAW files differs from our DFT code's in HSE06 by −0.004 eV (−0.2%), and in DD-RSH-CAM by −0.016 eV (−1.1%).", "DD-RSH-CAM's share of exact exchange comes from the electronic permittivity in r²SCAN, and wasn't made self-consistent. Fitted to the screening in the random-phase approximation on r²SCAN's bands, its inverse range is 1.20 Å⁻¹.", "The search can still miss a lower structure. In 91 settled defects of a random sample, twelve further random starting structures at each charge that they held lowered the least energy at some Fermi level by over 0.1 eV in 11, in r²SCAN's first supercell. The median of those falls was 0.4 eV (17% of the gap), and the largest 1.9 eV. Counting unstable charges too, 27 of 424 states fell by over 0.1 eV. This record's values include no such further random structures.", "To scale any error here, 0.1 eV is 7.1% of this crystal's gap in HSE06. The tests and other runs of ours that the methods' notes cite mostly used earlier builds of the programs."], "on r²SCAN+rVV10": ["Aligned by the mean electrostatic potential, HSE06's valence-band top lies 0.24 eV below r²SCAN+rVV10's, and its conduction-band bottom 0.12 eV above r²SCAN+rVV10's, whose gap is 1.06 eV with the supercell's settings. Unless it is said below, a deep level stays put while those edges move, so its depth changes by that edge's shift.", "With r²SCAN+rVV10, VASP also relaxed the states that are stable or nearly so in a larger supercell, of 128 atoms whose images lie 16.6 Å apart, and corrected them likewise. That changed their energies by +0.02 eV at 0. In that cell they and the perfect crystal were last relaxed with four k-points in place of one, which by itself changed their energies by up to 0.01 eV. The results include those changes, while the structures are the first cell's. Any other charge takes the change of the nearest one that was repeated. Counting from the valence-band top, the first cell alone gave no level in the gap.", "The defect is neutral at every Fermi level, with no level in the gap.", "At a charge of 0, it has 4 P at 2.55 Å, where In had 4 P at 2.55 Å.", "Where Sc has a partly filled d or f shell, its levels are less sure, since r²SCAN misplaces such a shell.", "These numbers aren't settled, and are only for information. With the Fermi level at the valence-band top, the formation energy came out at 2.91 eV at a charge of +2.", "The chemical potentials rest on energies at 0 K in r²SCAN+rVV10, by our DFT code, of the elements, the host and any competing phases, each relaxed within its symmetry and searched for lower magnetic states in small cells. Those phases were picked from lists of known and predicted crystals by earlier calculations and learned potentials' estimates, so one may have been missed. Unmeasured cells that seem to be only the host with a little of the guest weren't counted.", "The formation energy depends only on the difference between the two chemical potentials, and other pairs may give the same."], "on HSE06": ["Our DFT code then relaxed the perfect cell and three of the defect's structures in HSE06, on the same lattice but without dispersion forces. The perfect cell's atoms hardly moved. The valence-band top is the perfect cell's highest level, moved by HSE06's step from its k-point to the true top, and the gap of 1.4 eV is HSE06's by our DFT code.", "At each structure's end our DFT code searched for a lower electronic state, with the net spin free. The atoms were held in that search, so it can miss a state that is lower only once they have moved. For the states that count it found none more than 0.03 eV lower.", "With r²SCAN+rVV10, VASP also relaxed the states that are stable or nearly so in a larger supercell, of 128 atoms whose images lie 16.6 Å apart, and corrected them likewise. That changed their energies by +0.02 eV at 0. In that cell they and the perfect crystal were last relaxed with four k-points in place of one, which by itself changed their energies by up to 0.01 eV. HSE06 wasn't run in that cell, and its energies at those charges are given the same changes. Any other charge takes the change of the nearest one that was repeated.", "The defect is neutral at every Fermi level, with no level found in the gap. No positive state was found to be stable in the gap. No negative state was found to be stable in the gap.", "Counting from the valence-band top, the study from r²SCAN+rVV10's energies, in the same gap, has no level in the gap.", "At a charge of 0, it has 4 P at 2.55 Å, where In had 4 P at 2.55 Å.", "The defect's own relaxation in HSE06 gained 0.11 eV at +2, 0.00 eV at 0 and 0.02 eV at −1.", "Where Sc has a partly filled d or f shell, its levels are less sure, since its starting structures and spins come from semilocal functionals, and a hybrid too can misplace such a shell."], "on DD-RSH-CAM": ["Our DFT code then relaxed the perfect cell and three of the defect's structures in DD-RSH-CAM, on the same lattice but without dispersion forces. The perfect cell's atoms hardly moved. The valence-band top is the perfect cell's highest level, moved by DD-RSH-CAM's step from its k-point to the true top, and the gap of 1.5 eV is DD-RSH-CAM's by our DFT code. DD-RSH-CAM's share of exact exchange falls from 100% at short range to 10% at long range, which is the inverse of the crystal's electronic permittivity, and is half way between at 0.4 Å.", "At each structure's end our DFT code searched for a lower electronic state, with the net spin free. The atoms were held in that search, so it can miss a state that is lower only once they have moved. For the states that count it found none more than 0.03 eV lower.", "With r²SCAN+rVV10, VASP also relaxed the states that are stable or nearly so in a larger supercell, of 128 atoms whose images lie 16.6 Å apart, and corrected them likewise. That changed their energies by +0.02 eV at 0. In that cell they and the perfect crystal were last relaxed with four k-points in place of one, which by itself changed their energies by up to 0.01 eV. DD-RSH-CAM wasn't run in that cell, and its energies at those charges are given the same changes. Any other charge takes the change of the nearest one that was repeated.", "The defect is neutral at every Fermi level, with no level found in the gap. No positive state was found to be stable in the gap. No negative state was found to be stable in the gap.", "Counting from the valence-band top, the study from r²SCAN+rVV10's energies, in HSE06's gap of 1.4 eV, has no level in the gap.", "At a charge of 0, it has 4 P at 2.54 Å, where In had 4 P at 2.55 Å.", "The defect's own relaxation in DD-RSH-CAM gained 0.05 eV at +2, 0.00 eV at 0 and 0.01 eV at −1.", "Where Sc has a partly filled d or f shell, its levels are less sure, since its starting structures and spins come from semilocal functionals, and a hybrid too can misplace such a shell."]}, "run_times": ["HSE06 single point, with a search for lower states, in our DFT code (54 atoms): 141 s on 8 vCPUs (AMD EPYC).", "HSE06 relaxation, with a search for lower states, in our DFT code (54 atoms): 51 s on 8 vCPUs (AMD EPYC).", "HSE06 band edges of the host in our DFT code (2 atoms): 5 s on 16 vCPUs (AMD EPYC).", "HSE06 relaxation, with a search for lower states, in our DFT code, 4 runs (54 atoms): 12 to 21 s each on one H200.", "DD-RSH-CAM single point, with a search for lower states, in our DFT code (54 atoms): 185 s on 8 vCPUs (AMD EPYC).", "DD-RSH-CAM relaxation, with a search for lower states, in our DFT code (54 atoms): 76 s on 8 vCPUs (AMD EPYC).", "DD-RSH-CAM band edges of the host in our DFT code (2 atoms): 6 s on 16 vCPUs (AMD EPYC).", "DD-RSH-CAM relaxation, with a search for lower states, in our DFT code, 3 runs (54 atoms): 25 to 26 s each on one H200.", "HSE06 single point of a reference in our DFT code, 2 runs (1 to 2 atoms): 15 to 18 s each on 8 vCPUs (AMD EPYC).", "r²SCAN+rVV10 single point, with a search for lower states, in our DFT code, 2 runs (54 atoms): 41 to 43 s each on 8 vCPUs (AMD EPYC, Intel Xeon).", "r²SCAN+rVV10 single point of a reference in our DFT code, 2 runs (1 to 2 atoms): 3 to 16 s each on 8 vCPUs (AMD EPYC, Intel Xeon)."]}